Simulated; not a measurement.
{"formula": "Cs8AuI4Cl3", "space_group": "R-3m", "property": "orbital make-up of the electronic states", "method": {"name": "r²SCAN+rVV10, with Löwdin's projections of the states", "program": "our DFT code", "known_error": "In our tests on 61 crystals, our DFT code and VASP agreed within 0.05 eV on a centre and 1 point on a share nine times in ten, but another choice of orbitals often changes a share by 10 to 60% of itself, and typically moves a centre by 0.1 eV, or by 0.3 for an early metal's d and 0.7 for a metal's p."}, "notes": ["Our DFT code projects the states on free atoms' orbitals, made orthogonal by Löwdin's method, and our own script averages over energy, so counts and shares are approximate.", "A shell's centre is the mean energy of the middle 80% of its filled states, over all its element's atoms, and its marks are the means around their 10% and 90% points. Its count includes its share of the bonds, so a formally empty shell has one too.", "Energies are from the valence-band top, and states are counted down to −12 eV, or −17 for Cs 5p, I 5p and Cl 3p. A shell may have gaps between its marks, so its centre is a mean and needn't be a level. Weight in a distant band can pull a mark far out, and the centre too.", "The shares of the highest filled and the lowest empty state are means over any states that are degenerate with them. Those within 0.3 eV can differ, since a flatter band nearby can outweigh that state.", "The empty d shell of Cs isn't projected on, so the other atoms' shares take in part of that weight.", "These states are calculated without spin–orbit coupling, which would split Au 5d, Cs 5p and I 5p.", "The remaining notes are on the crystal's structure and ground state.", "In our tests on compounds of Rh, Ir, Pd, Pt or Au with oxygen or a halogen, the gap in r²SCAN+rVV10 was typically 30 to 50% narrower than HSE06's, which may itself be too wide.", "With spin–orbit coupling a gap in r²SCAN+rVV10 is usually too narrow, so it needn't be nearer the real one than the gap without."], "caution": "Some of these results are doubtful; see the notes after them.", "structure": {"cell": {"a": 10.341, "c": 25.322}, "sites": [["Cs", "6c", 0, 0, 0.2601], ["Cs", "18h", 0.1642, 0.8358, 0.5925], ["Au", "3a", 0, 0, 0], ["I", "3b", 0, 0, 0.5], ["I", "9d", 0.5, 0, 0.5], ["Cl", "9e", 0.5, 0, 0]], "relaxed_in": "r²SCAN+rVV10", "starting_structure": "a calculated one from the Alexandria database"}, "values": {"filled_shells": {"Cs 5p": {"electrons_per_atom": 6.0, "centre_eV": -7.28, "lower_mark_eV": -7.4, "upper_mark_eV": -7.2}, "Au 5d": {"electrons_per_atom": 10.0, "centre_eV": -1.15, "lower_mark_eV": -1.2, "upper_mark_eV": -1.0}, "I 5p": {"electrons_per_atom": 5.7, "centre_eV": -0.75, "lower_mark_eV": -1.1, "upper_mark_eV": -0.5}, "Cl 3p": {"electrons_per_atom": 5.8, "centre_eV": -1.67, "lower_mark_eV": -1.8, "upper_mark_eV": -1.5}}, "shares_within_0.3_eV_of_the_valence_band_top_percent": {"I 5p": 15, "the rest": 84}, "shares_within_0.3_eV_of_the_conduction_band_bottom_percent": {"I 5p": 2, "Cl 3p": 1, "the rest": 98}, "shares_of_the_highest_filled_state_percent": {"I 5p": 21, "the rest": 79}, "shares_of_the_lowest_empty_state_percent": {"Cl 3p": 2, "the rest": 98}}, "ground_state": {"method": "r²SCAN+rVV10", "program": "our DFT code", "energy_above_hull_meV_per_atom": 58, "magnetic_order": "none"}, "notes_on_the_results": {"notes": ["The highest energy at which Cs 5p holds most of the states is −7.10 eV, and the next band begins 5.25 eV above that.", "The rest of the states lies in shells that aren't named, such as most elements' outer s, or in no orbital, as between the atoms. At the valence-band top and conduction-band bottom it is so large that the named shells are a poor description. Most metals' empty p shells aren't projected on, so their neighbours' counts and shares take in part of that weight."]}, "run_times": {"this_property": ["Our DFT code, r²SCAN+rVV10 single point with density of states (16 atoms, 3×3×3 k-mesh, 7×7×7 k-mesh for the density of states): 23 s on 16 vCPUs (AMD EPYC)."]}}